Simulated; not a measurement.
{"material": "BaSn", "space_group": "Cmcm (63)", "method": "Plane-wave PAW DFT in our DFT code, on a perfect, fully ordered crystal, which may really be disordered, or stable only at another pressure or temperature. The main method, r²SCAN, relaxed it at 0 K within its space group, and searched its primitive cell for a lower electronic or magnetic state. Its Fermi surface is in r²SCAN, PBEsol, LAK (the meta-GGA of Lebeda, Aschebrock and Kümmel), HSE06 and r²SCAN with spin–orbit coupling, all from that structure and any moments, with no further search. Spin–orbit coupling is left out unless it's named. The interpolated bands were cut into sheets at a row of energies, for a thermal mean at 295 K, and Chambers's formula was summed over the electrons' semiclassical orbits on them, without magnetic breakdown. Except in any section on phonons, the scattering isn't calculated. Every state is assumed to have either the same mean free path λ or the same relaxation time, whose size then cancels from the weak-field Hall coefficient.", "definitions": "The Hall tensor R is that of E = (R B) × J, and is negative for electrons. Its mean is a third of its trace. The Hall density is 1/|eR|, from that mean, and counts the carriers only for a single round pocket. ρλ is the resistivity times an equal path, and its mean is that of the mean conductivity. The Hall mobility is the size of the mean R over the mean resistivity, so in an anisotropic metal it mixes directions. It's left out where the anisotropy is extreme, or puts it above the mobility for every choice of axes. The ballistic conductance is per area of the named plane. x lies along a, y in the plane of a and b, and z at right angles to both.", "tests": "Our tests, as shares of a Hall tensor's largest component (or of 0.5e-10 m³/C, if that is more), for assumed scattering: in the main method, finer meshes and sheets moved about 4,000 metals' tensors at 0 K by a median 0.3%, about one in 100 by over 10%, and the worst by 56%. Our own sum over the triangles stands in for the orbits where the usual sheets failed, where ρλ differs over tenfold between directions, or where the tensors at 0 and 295 K lie very far apart. In PBEsol, VASP with BoltzTraP2 repeated 131 cells of up to 8 atoms within a median 2.5% for equal paths and 5% for equal times, though a tenth were over about 20% off, and the worst 73%. The finer settings moved the mean transverse magnetoresistance at 100 T nm by a median 0.3% of itself and up to 20%, where it's over 0.001%. HSE06's k-mesh is twice as coarse as the others', and neither it nor the phonons' meshes were tested.", "lab_check": "Our Hall coefficients missed their lab check, which was fixed beforehand for equal paths. In 15 nonmagnetic compounds at room temperature, two of them silicides and none an aluminide, the main method's differed from the measured ones by a median 59%, with one sign wrong, and 5 of 14 elements' signs were wrong too. For equal times the compounds' differed by 57%, with no sign wrong. With the phonons' own scattering they differed by 39%, with no sign wrong, in the 14 that gave a value. Most of the measurements are of films or were read off figures, and three doubtful ones were left out. Other studies of three of our worst misses, which we looked for only afterwards, differ from those used by up to tenfold and lie nearer to ours, so these figures may overstate our errors up to twofold.", "series": ["The Ba–Sn system: Hall coefficients", "Crystals in Cmcm with 2 Sn and 2 X in the primitive cell: Hall coefficients", "Crystals in Cmcm with 2 Ba and 2 X in the primitive cell: Hall coefficients"], "doubts": ["Some of these results are doubtful; see the notes after them."], "with_the_phonons'_scattering": {"method": "The linearised Boltzmann equation was solved at 295 K, at each functional's own 0 K lattice and without spin–orbit coupling, with harmonic phonons and their couplings from density-functional perturbation theory. It leaves out thermal expansion, anharmonicity, defects and all other scattering. The mean free path is ρλ over the resistivity, averaged over three axes.", "by_method": {"r²SCAN": {"Hall_coefficient_1e-10_m3_C": {"field along a": -1.69, "field along b": 84.0, "field along c": -14.2, "mean": 22.7}, "resistivity_uohm_cm": {"along a": 64.8, "along b": 312.0, "along c": 37.4, "mean": 66.1}, "mean_free_path_nm": 11.2, "Hall_mobility_cm2_V_s": 34.0, "cell_lengths_A": [5.373, 12.636, 4.708]}, "PBEsol": {"Hall_coefficient_1e-10_m3_C": {"field along a": 0.27, "field along b": 37.5, "field along c": -1.99, "mean": 11.9}, "resistivity_uohm_cm": {"along a": 68.6, "along b": 216.0, "along c": 38.1, "mean": 66.0}, "mean_free_path_nm": 8.17, "Hall_mobility_cm2_V_s": 18.0, "cell_lengths_A": [5.262, 12.506, 4.631]}, "RPBE": {"Hall_coefficient_1e-10_m3_C": {"field along a": -19.9, "field along b": 14.4, "field along c": -36.9, "mean": -14.1}, "resistivity_uohm_cm": {"along a": 59.3, "along b": 250.0, "along c": 36.4, "mean": 62.0}, "mean_free_path_nm": 9.18, "Hall_mobility_cm2_V_s": 23.0, "cell_lengths_A": [5.427, 12.904, 4.794]}}, "the_resistivity's_lab_check": "This method missed its lab check. At room temperature the main method differed from the measured phonon-limited resistivities of 10 compounds by a factor of 1.6 on average (7 too low). Studies of one compound can differ by 70%. It differed from 16 less certain values, most of which include defects' resistance, by a factor of 1.9 on average (15 too low).", "notes_on_the_results": {"doubts": ["With the phonons' scattering, the methods disagree on the mean Hall coefficient's sign."]}}, "Hall_coefficient_at_295_K_for_assumed_scattering_1e-10_m3_C": {"r²SCAN": {"equal_mean_free_paths": {"field along a": -52.2, "field along b": 34.4, "field along c": -48.5, "mean": -22.1}, "equal_relaxation_times": {"field along a": 16.9, "field along b": 85.9, "field along c": 1.13, "mean": 34.6}}, "PBEsol": {"equal_mean_free_paths": {"field along a": -31.7, "field along b": 14.0, "field along c": -31.2, "mean": -16.3}, "equal_relaxation_times": {"field along a": 2.22, "field along b": 26.3, "field along c": -12.3, "mean": 5.42}}, "LAK": {"equal_mean_free_paths": {"field along a": -66.2, "field along b": 68.3, "field along c": -59.3, "mean": -19.1}, "equal_relaxation_times": {"field along a": 50.3, "field along b": 181.0, "field along c": 46.9, "mean": 92.8}}, "HSE06": {"equal_mean_free_paths": {"field along a": -60.0, "field along b": 39.7, "field along c": -58.0, "mean": -26.1}, "equal_relaxation_times": {"field along a": 11.7, "field along b": 89.1, "field along c": -10.7, "mean": 30.1}}, "r²SCAN with spin–orbit coupling": {"equal_mean_free_paths": {"field along a": -53.0, "field along b": 35.9, "field along c": -48.8, "mean": -22.0}, "equal_relaxation_times": {"field along a": 14.0, "field along b": 87.3, "field along c": 1.1, "mean": 34.1}}}, "its_mean_for_equal_paths": {"sign": "All 5 methods with a value have it negative, though they share that assumption.", "range_across_methods_1e-10_m3_C": 9.8, "as_percent_of_their_mean_size": 46.0, "equal_times_give_the_opposite_sign_in": ["r²SCAN", "PBEsol", "LAK", "HSE06", "r²SCAN with spin–orbit coupling"]}, "by_band_in_r²SCAN_for_equal_paths": {"about": "The bands near the Fermi level, upwards in energy, but for those with next to no part. Two that a screw axis sticks together on a face of the zone count as one.", "bands": [{"percent_of_the_conductivity": 55.2, "part_of_the_mean_Hall_coefficient_1e-10_m3_C": 32.9}, {"percent_of_the_conductivity": 44.8, "part_of_the_mean_Hall_coefficient_1e-10_m3_C": -54.9}]}, "magnetoresistance": {"about": "The rise of the resistivity in a field, in % and to no finer than 0.001, for equal paths. It depends only on the field times the path. A mean is over fields and currents along x, y and z. These values have no lab check. In LAK the program warned that the magnetoresistance hadn't converged for some directions of the field.", "transverse_mean": {"r²SCAN": {"100 T nm": 1.9, "1000 T nm": 100.0}, "PBEsol": {"100 T nm": 1.8, "1000 T nm": 84.0}, "LAK": {"100 T nm": 2.8, "1000 T nm": 130.0}, "HSE06": {"100 T nm": 2.1, "1000 T nm": 110.0}, "r²SCAN with spin–orbit coupling": {"100 T nm": 1.9, "1000 T nm": 99.0}}, "longitudinal_mean": {"r²SCAN": {"100 T nm": 0.24, "1000 T nm": 5.0}, "PBEsol": {"100 T nm": 0.28, "1000 T nm": 6.0}, "LAK": {"100 T nm": 0.34, "1000 T nm": 5.9}, "HSE06": {"100 T nm": 0.28, "1000 T nm": 5.2}, "r²SCAN with spin–orbit coupling": {"100 T nm": 0.24, "1000 T nm": 4.9}}, "in_r²SCAN_at_100_T_nm": {"field along x": {"current along x": 0.15, "current along y": 2.2, "current along z": 0.49}, "field along y": {"current along x": 3.9, "current along y": 0.47, "current along z": 3.0}, "field along z": {"current along x": 0.46, "current along y": 1.4, "current along z": 0.12}}}, "Fermi_surface": {"r²SCAN": {"rho_lambda_1e-16_ohm_m2": {"along a": 81.0, "along b": 242.0, "along c": 49.5, "mean": 81.8}, "mean_speed_1e5_m_s": 4.57, "ballistic_conductance_1e15_S_m2": {"(001)": 0.125, "(100)": 0.0879, "(010)": 0.0423, "(110)": 0.0848, "(101)": 0.112, "(011)": 0.118, "(111)": 0.109}}, "PBEsol": {"rho_lambda_1e-16_ohm_m2": {"along a": 61.0, "along b": 150.0, "along c": 38.5, "mean": 61.2}, "mean_speed_1e5_m_s": 4.37, "ballistic_conductance_1e15_S_m2": {"(001)": 0.162, "(100)": 0.116, "(010)": 0.0632, "(110)": 0.114, "(101)": 0.148, "(011)": 0.154, "(111)": 0.144}}, "LAK": {"rho_lambda_1e-16_ohm_m2": {"along a": 103.0, "along b": 293.0, "along c": 64.0, "mean": 104.0}, "mean_speed_1e5_m_s": 4.29, "ballistic_conductance_1e15_S_m2": {"(001)": 0.097, "(100)": 0.0692, "(010)": 0.0341, "(110)": 0.067, "(101)": 0.0874, "(011)": 0.0921, "(111)": 0.0849}}, "HSE06": {"rho_lambda_1e-16_ohm_m2": {"along a": 85.5, "along b": 259.0, "along c": 54.5, "mean": 88.5}, "mean_speed_1e5_m_s": 5.18, "ballistic_conductance_1e15_S_m2": {"(001)": 0.114, "(100)": 0.0829, "(010)": 0.0402, "(110)": 0.0797, "(101)": 0.104, "(011)": 0.108, "(111)": 0.101}}, "r²SCAN with spin–orbit coupling": {"rho_lambda_1e-16_ohm_m2": {"along a": 82.2, "along b": 245.0, "along c": 49.9, "mean": 82.7}, "mean_speed_1e5_m_s": 4.5, "ballistic_conductance_1e15_S_m2": {"(001)": 0.124, "(100)": 0.0868, "(010)": 0.042, "(110)": 0.0838, "(101)": 0.111, "(011)": 0.117, "(111)": 0.108}}}, "at_0_K": {"Hall_coefficient_1e-10_m3_C": {"r²SCAN": {"equal_mean_free_paths": {"field along a": -54.1, "field along b": 33.4, "field along c": -51.7, "mean": -24.2}, "equal_relaxation_times": {"field along a": 18.8, "field along b": 87.6, "field along c": -1.35, "mean": 35.0}}, "PBEsol": {"equal_mean_free_paths": {"field along a": -32.4, "field along b": 13.9, "field along c": -35.2, "mean": -17.9}, "equal_relaxation_times": {"field along a": 10.5, "field along b": 26.7, "field along c": -13.6, "mean": 7.86}}, "LAK": {"equal_mean_free_paths": {"field along a": -75.7, "field along b": 64.2, "field along c": -72.0, "mean": -27.9}, "equal_relaxation_times": {"field along a": 84.3, "field along b": 196.0, "field along c": 62.2, "mean": 114.0}}, "HSE06": {"equal_mean_free_paths": {"field along a": -61.7, "field along b": 39.0, "field along c": -59.9, "mean": -27.5}, "equal_relaxation_times": {"field along a": 12.9, "field along b": 90.2, "field along c": -13.3, "mean": 29.9}}, "r²SCAN with spin–orbit coupling": {"equal_mean_free_paths": {"field along a": -55.3, "field along b": 34.8, "field along c": -52.3, "mean": -24.3}, "equal_relaxation_times": {"field along a": 16.5, "field along b": 89.3, "field along c": -1.12, "mean": 34.9}}}, "largest_change_of_a_component_with_finer_meshes_and_sheets_in_r²SCAN": {"equal_mean_free_paths": {"1e-10_m3_C": 0.064, "percent_of_the_largest_component": 0.1}, "equal_relaxation_times": {"1e-10_m3_C": 0.081, "percent_of_the_largest_component": 0.1}}}, "copper_calculated_likewise": {"Hall_coefficient_at_295_K_1e-10_m3_C": {"with_the_phonons'_scattering": {"r²SCAN": -0.399, "PBEsol": -0.389, "RPBE": -0.477}, "equal_mean_free_paths": {"r²SCAN": -0.357, "PBEsol": -0.358, "LAK": -0.35, "HSE06": -0.375}, "equal_relaxation_times": {"r²SCAN": -0.452, "PBEsol": -0.453, "LAK": -0.444, "HSE06": -0.472}}, "transverse_magnetoresistance_at_100_T_nm_percent": {"r²SCAN": 0.027, "PBEsol": 0.027, "LAK": 0.027, "HSE06": 0.028}}, "structure_in_r²SCAN": {"conventional_cell": {"lengths_A": [5.3729, 12.6362, 4.7084], "angles_deg": [90.0, 90.0, 90.0]}, "primitive_vectors_A": [[2.6864, -6.3181, 0.0], [2.6864, 6.3181, 0.0], [0.0, 0.0, 4.7084]], "fractional_sites": [["Ba", 0.8655, 0.1345, 0.25], ["Ba", 0.1345, 0.8655, 0.75], ["Sn", 0.5726, 0.4274, 0.25], ["Sn", 0.4274, 0.5726, 0.75]]}, "notes_on_the_results": {"doubts": ["The mean Hall coefficient's sign depends on the scattering: r²SCAN's for equal paths is the opposite of that for equal times and the phonons' own scattering in r²SCAN and PBEsol, and so may be wrong.", "In r²SCAN its ρλ differs 4.9-fold between directions, so a polycrystal's Hall coefficient can lie far from this mean."]}, "run_times": ["r²SCAN relaxation of the crystal, with a search for lower electronic states, in our DFT code (4 atoms): 100 s on 32 vCPUs (Intel Xeon).", "r²SCAN Fermi sheets at 295 K, with their orbits in a magnetic field, in our DFT code (4 atoms): 34 s on 16 vCPUs (AMD EPYC).", "r²SCAN Fermi sheets at 0 K, with their orbits in a magnetic field, in our DFT code, 2 runs (4 atoms): 21 to 26 s each on 16 vCPUs (AMD EPYC, Intel Xeon).", "PBEsol Fermi sheets at 295 K, with their orbits in a magnetic field, in our DFT code (4 atoms): 35 s on 16 vCPUs (AMD EPYC).", "PBEsol Fermi sheets at 0 K, with their orbits in a magnetic field, in our DFT code (4 atoms): 10 s on 16 vCPUs (AMD EPYC).", "LAK Fermi sheets at 295 K, with their orbits in a magnetic field, in our DFT code (4 atoms): 50 s on 16 vCPUs (AMD EPYC).", "LAK Fermi sheets at 0 K, with their orbits in a magnetic field, in our DFT code (4 atoms): 16 s on 16 vCPUs (AMD EPYC).", "HSE06 Fermi sheets at 295 K, with their orbits in a magnetic field, in our DFT code (4 atoms): 121 s on 16 vCPUs (Intel Xeon).", "HSE06 Fermi sheets at 0 K, with their orbits in a magnetic field, in our DFT code (4 atoms): 37 s on 16 vCPUs (Intel Xeon).", "r²SCAN with spin–orbit coupling Fermi sheets at 295 K, with their orbits in a magnetic field, in our DFT code (4 atoms): 75 s on 16 vCPUs (AMD EPYC).", "r²SCAN with spin–orbit coupling Fermi sheets at 0 K, with their orbits in a magnetic field, in our DFT code (4 atoms): 48 s on 16 vCPUs (AMD EPYC 9755).", "r²SCAN phonons and their Hall coefficient, in our DFT code (4 atoms): 1,421 s on 32 vCPUs (AMD EPYC).", "PBEsol relaxation of the crystal, with a search for lower electronic states, in our DFT code (4 atoms): 45 s on 32 vCPUs (AMD EPYC).", "PBEsol phonons and their Hall coefficient, in our DFT code (4 atoms): 2,555 s on 32 vCPUs (Intel Xeon).", "RPBE relaxation of the crystal, with a search for lower electronic states, in our DFT code (4 atoms): 77 s on 32 vCPUs (AMD EPYC).", "RPBE phonons and their Hall coefficient, in our DFT code (4 atoms): 848 s on 32 vCPUs (Intel Xeon)."]}